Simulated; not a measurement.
{"formula": "BaAuAl2Sn", "space_group": "I4mm", "property": "orbital make-up of the electronic states", "method": {"name": "r²SCAN, with Löwdin's projections of the states", "program": "our DFT code", "known_error": "In our tests on 61 crystals, our DFT code and VASP agreed within 0.05 eV on a centre and 1 point on a share nine times in ten, but another choice of orbitals often changes a share by 10 to 60% of itself, and typically moves a centre by 0.1 eV, or by 0.3 for an early metal's d and 0.7 for a metal's p."}, "notes": ["Our DFT code projects the states on free atoms' orbitals, made orthogonal by Löwdin's method, and our own script averages over energy, so counts and shares are approximate.", "A shell's centre is the mean energy of the middle 80% of its filled states, over all its element's atoms, and its marks are the means around their 10% and 90% points. Its count includes its share of the bonds, so a formally empty shell has one too.", "Energies are from the Fermi level, and states are counted down to −12 eV, or −17 for Ba 5p, Al 3p, Sn 5s and Sn 5p. A shell may have gaps between its marks, so its centre is a mean and needn't be a level. Weight in a distant band can pull a mark far out, and the centre too.", "Densities of states are of both spins, and are converged to about 5%, except beside narrow peaks and in dips. Those at the Fermi level are averaged over about 0.1 eV, so beside a steep edge they take in its tail.", "The rest of the states lies in shells that aren't named, such as most elements' outer s, or in no orbital, as between the atoms. Most metals' empty p shells aren't projected on, so their neighbours' counts and shares take in part of that weight.", "The empty d shell of Ba is projected on for the shares, and not for the counts.", "The d shell of Ba is wide enough to take in part of the neighbours' states, so its weight at the Fermi level can be too high.", "These states are calculated without spin–orbit coupling, which would split Au 5d, Ba 5p and Sn 5p."], "structure": {"cell": {"a": 4.587, "c": 11.646}, "sites": [["Ba", "2a", 0, 0, 0], ["Au", "2a", 0, 0, 0.3578], ["Al", "4b", 0, 0.5, 0.2568], ["Sn", "2a", 0, 0, 0.607]], "relaxed_in": "r²SCAN", "starting_structure": "a calculated one from the Open Quantum Materials Database"}, "values": {"filled_shells": {"Ba 5p": {"electrons_per_atom": 6.0, "centre_eV": -13.6, "lower_mark_eV": -13.7, "upper_mark_eV": -12.6}, "Au 5d": {"electrons_per_atom": 9.6, "centre_eV": -5.43, "lower_mark_eV": -6.2, "upper_mark_eV": -4.2}, "Al 3p": {"electrons_per_atom": 2.3, "centre_eV": -3.32, "lower_mark_eV": -8.1, "upper_mark_eV": -0.6}, "Sn 5s": {"electrons_per_atom": 1.4, "centre_eV": -7.39, "lower_mark_eV": -9.3, "upper_mark_eV": -3.1}, "Sn 5p": {"electrons_per_atom": 3.2, "centre_eV": -2.63, "lower_mark_eV": -6.6, "upper_mark_eV": -0.7}}, "states_at_the_fermi_level_per_eV_per_atom": 0.32, "mean_states_per_eV_per_atom_in_ranges_from_the_fermi_level": {"−1.5 to 0 eV": 0.42, "−0.3 to 0 eV": 0.38, "0 to 0.3 eV": 0.26, "0 to 1.5 eV": 0.33}, "shares_at_the_fermi_level_percent": {"Al 3p": 37, "Ba 5d": 23, "Sn 5p": 17, "Au 5d": 4, "Sn 5s": 1, "the rest": 18}, "states_at_the_fermi_level_per_eV_per_atom_of_its_element": {"Ba 5d": 0.37, "Au 5d": 0.066, "Al 3p": 0.3, "Sn 5s": 0.015, "Sn 5p": 0.28}}, "ground_state": {"method": "r²SCAN", "program": "our DFT code", "energy_above_hull_meV_per_atom": 34, "magnetic_order": "none"}, "repeats": [{"of": "the analysis of the shells", "report": ["Our own script projected VASP's r²SCAN states of our DFT code's structure on free atoms' orbitals, made orthogonal by Löwdin's method, so counts and shares are approximate.", "Filled states per atom, of the shells that this analysis covers, with their centre, and in brackets their mean energies around the 10% and the 90% mark: Ba 5p, 5.9 electrons at −13.60 eV (−13.74 to −12.62); Au 5d, 9.6 electrons at −5.46 eV (−6.21 to −4.21); Al 3p, 2.3 electrons at −3.35 eV (−8.12 to −0.57); Sn 5s, 1.4 electrons at −7.36 eV (−9.25 to −3.07); Sn 5p, 3.2 electrons at −2.63 eV (−6.59 to −0.69).", "Energies are from the Fermi level, and states are counted down to −12 eV, or −17 for Ba 5p, Al 3p, Sn 5s and Sn 5p. A shell may have gaps between its marks, and a little weight in a distant band can pull either one far out."]}, {"of": "the analysis of the Fermi level", "report": ["Our own script projected VASP's r²SCAN states of our DFT code's structure on free atoms' orbitals, made orthogonal by Löwdin's method, so counts and shares are approximate.", "States at the Fermi level, per eV and per atom of each element: Ba 5d 0.359, Au 5d 0.062, Al 3p 0.285, Sn 5s 0.015 and Sn 5p 0.267. So the states there are 23% Ba 5d, 4% Au 5d, 37% Al 3p, 1% Sn 5s, 17% Sn 5p and 18% in other orbitals. The d shell of Ba is wide enough to take in part of its neighbours' states, so its share can be too high.", "All the states, of both spins, per eV and atom: 0.309 at the Fermi level. Below it they average 0.377 over 0.3 eV and 0.424 over 1.5 eV, and above it 0.257 and 0.335.", "Within 1.5 eV of the Fermi level, and averaged over about 0.1 eV, that density is highest (0.65) at the lower end of that range. It is lowest (0.22) at +0.35 eV."]}], "notes_on_the_results": {"notes": ["Within 1.5 eV of the Fermi level the density of states, per eV and atom and averaged over about 0.1 eV, is highest (0.65) at the lower end of that range. Within 1.5 eV of the Fermi level it is lowest (0.22) at +0.35 eV."]}, "run_times": {"this_property": ["Our DFT code, r²SCAN single point with density of states, 2 runs (5 atoms, 8×8×8 k-mesh, 15×15×15 k-mesh for the density of states): 47 to 51 s each on 4 vCPUs (AMD EPYC).", "Of these, the runs added for the analysis of the shells (methods run: r²SCAN) used 3.1 vCPU-minutes.", "Of these, the runs added for the analysis of the Fermi level (methods run: r²SCAN) used 3.4 vCPU-minutes.", "A calculation may also rest on runs that weren't added for it."]}}